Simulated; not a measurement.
{"formula": "C4H8CdF4MoN2O4", "space_group": "P3_221", "property": "band gap under pressure", "method": {"name": "r²SCAN+rVV10, from cells of slightly less and more volume with the shape and atoms relaxed, at 0 K", "program": "dft", "known_error": "In our tests of r²SCAN on nine mostly stiff crystals without moments, the gap's dE/d ln V was on average 1.0 eV from the measured one and its dE/dP 7 meV per GPa, though a soft crystal's error per GPa can be many times that."}, "notes": ["The remaining notes are on the crystal's structure and ground state.", "The gap in r²SCAN+rVV10 is typically 20 to 30% too narrow, by our tests."], "structure": {"cell": {"a": 7.394, "c": 15.803}, "sites": [["N", "3a", 0.05, 0, "2/3"], ["N", "3a", 0.4235, 0, "2/3"], ["H", "6c", 0.0155, 0.3735, 0.5792], ["H", "6c", -0.026, 0.8125, 0.5595], ["H", "6c", 0.1953, 0.5042, 0.2292], ["H", "6c", 0.19, 0.5751, 0.0689], ["Cd", "3a", 0.7376, 0, "2/3"], ["Mo", "3b", 0.497, 0, "1/6"], ["C", "6c", 0.1048, 0.1954, 0.2745], ["C", "6c", 0.1075, 0.3843, 0.2755], ["O", "6c", 0.1362, 0.428, 0.0811], ["O", "6c", 0.1789, 0.7297, 0.8775], ["F", "6c", 0.1714, 0.3625, 0.878], ["F", "6c", 0.1553, 0.5244, 0.7319]], "relaxed_in": "r²SCAN+rVV10", "starting_structure": "a measured one from the Crystallography Open Database"}, "values": {"gap_slope_with_pressure_meV_per_GPa": -115, "gap_slope_with_log_volume_eV": 2.59, "least_direct_gap_slope_with_log_volume_eV": 2.56, "hydrostatic_bulk_modulus_GPa": 22.4}, "ground_state": {"method": "r²SCAN+rVV10", "program": "dft", "energy_above_hull_meV_per_atom": 148, "band_gap_eV": 3.19, "magnetic_order": "none"}, "notes_on_the_results": {"notes": ["With 2% less and more volume (steps of 0.02 in ln V), and the shape and atoms relaxed, the pressure changes by +0.49 and −0.41 GPa, which is a bulk modulus of 22.4 GPa. Each 1% of volume changes a by 0.12% and c by 0.77%.", "The r²SCAN+rVV10 gap changes by −51 meV when squeezed and by +53 meV when stretched, so dE/d ln V is 2.59 eV and dE/dP is −115.4 meV per GPa.", "The least direct gap changes by −51 meV when squeezed and by +52 meV when stretched, so its dE/d ln V is 2.56 eV and its dE/dP is −114.3 meV per GPa."]}, "run_times": {"this_property": ["r²SCAN+rVV10 relaxation in a fixed cell, 5 runs (72 atoms, 75 k-points): from 42 s (5 steps) to 66 s (8 steps) on 16 vCPUs, summing to 4.7 min.", "r²SCAN+rVV10 single point with band energies, 3 runs (72 atoms, 18 k-points, bands at 15 k-points): 16 to 35 s each on 16 vCPUs, summing to 85 s.", "Together these used 97 vCPU-minutes."]}}